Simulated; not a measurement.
{"formula": "Y6PtTe3Se2", "space_group": "C2/m", "property": "magnetic moments under pressure", "method": {"name": "r²SCAN+rVV10, from cells of slightly less and more volume with the shape and atoms relaxed, at 0 K", "program": "dft", "known_error": "In our tests of r²SCAN on three strongly magnetic metals, the net moment's fall with pressure was within 12% of the measured one in two of them, but three times too small in YFe₂, and in 29 crystals whose d ln m/d ln V was 1 or more, another meta-GGA found no magnetic order in half, and typically differed by a factor of two in the rest."}, "notes": ["The values leave out spin–orbit coupling."], "caution": "The crystal's structure or ground state is in some doubt; see the notes after the results.", "values": {"log_moment_slope_with_log_volume": null, "hydrostatic_bulk_modulus_GPa": 67.6}, "structure": {"cell": {"a": 18.57, "b": 4.129, "c": 8.633, "beta": 104.42}, "sites": [["Y", "4i", 0.1547, 0, 0.0919], ["Y", "4i", 0.1712, 0, 0.5683], ["Y", "4i", 0.4981, 0, 0.781], ["Pt", "2a", 0, 0, 0], ["Te", "2c", 0, 0, 0.5], ["Te", "4i", 0.3275, 0, 0.1686], ["Se", "4i", 0.3318, 0, 0.6635]], "relaxed_in": "r²SCAN+rVV10", "starting_structure": "a calculated one from the Alexandria database"}, "ground_state": {"method": "r²SCAN+rVV10", "program": "dft", "energy_above_hull_meV_per_atom": 27, "magnetic_order": "ferromagnetic", "kind_of_order_is_decided_in_this_method": false}, "notes_on_the_results": {"notes": ["With 2% less and more volume (steps of 0.02 in ln V), and the shape and atoms relaxed, in the same magnetic order, the pressure changes by +1.41 and −1.29 GPa, which is a bulk modulus of 67.6 GPa. Each 1% of volume changes a by 0.35%, b by 0.31% and c by 0.34%, and the angles too.", "The moments are too weak for a slope, at 0.049 μB per atom. From the squeezed cell to the stretched one, the integral of the spin density's size is 0.041, 0.049 and 0.051 μB per atom.", "The remaining notes are on the crystal's structure and ground state.", "DFT often gives a metal weak moments that the real one lacks, so this one's may not be real."]}, "run_times": {"this_property": ["r²SCAN+rVV10 relaxation in a fixed cell, 7 runs (12 atoms, 288 k-points, spin-polarised): from 1.9 min (3 steps) to 3.9 min (4 steps) on 16 vCPUs (Intel Xeon), summing to 19 min."]}}